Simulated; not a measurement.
{"formula": "WCo2Rh", "space_group": "Cmcm", "property": "altermagnetism and spin splitting", "method": {"name": "r²SCAN", "program": "dft", "known_error": "Its classing of a given order agreed with a second analysis for all 137 antiferromagnets in our tests, so it is as sure as the calculated order and structure."}, "notes": ["The values leave out spin–orbit coupling.", "The remaining notes are on the crystal's structure and ground state.", "r²SCAN puts the magnetic metals Cr, Fe and Co too low in energy beside many of their compounds, so one that has been made can seem unstable, most of all where that element is among its competing phases.", "r²SCAN can give a metal moments that are too large, or that the real one lacks, and can choose the wrong order."], "structure": {"cell": {"a": 5.315, "b": 8.937, "c": 4.208}, "sites": [["W", "4c", 0, 0.1626, 0.25], ["Co", "8g", 0.2436, 0.9209, 0.25], ["Rh", "4c", 0, 0.6616, 0.25]], "relaxed_in": "r²SCAN", "starting_structure": "a calculated one from the Open Quantum Materials Database"}, "values": {"is_altermagnet": false, "largest_spin_moment_within_a_sphere_μB": 1.32}, "ground_state": {"method": "r²SCAN", "program": "dft", "energy_above_hull_meV_per_atom": 64, "magnetic_order": "antiferromagnetic"}, "notes_on_the_results": {"notes": ["In the calculated order, spins are parallel out to 3.62 Å, and opposed in half of the Co–Co pairs at 3.72 Å and in none at 4.21 Å. The real crystal's pattern can be another.", "It isn't an altermagnet, since a translation takes one spin's atoms to the other's, which makes the two spins' bands the same at every k-point. None of the orders that were searched is one."]}}